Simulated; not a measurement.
{"title": "CH₃• taking H from (*Si)₃CH, on 4H-SiC(000-1), with one H on each top C atom", "sort": "abstraction by a radical", "process": "chemical etching, by neutral molecules or atoms in a vacuum, with no ions, light or solvent", "equation": "(*Si)₃CH + CH₃(g) → (*Si)₃C• + CH₄(g)", "notation": "A star marks an atom that is bound to the rest of the solid, a dot a dangling bond, and (g) one molecule or atom in the gas.", "surface": "4H-SiC(000-1), with one H on each top C atom.", "molecules": ["CH₃, methyl radical"], "series": [{"series": "A radical takes an atom from the surface (the surface: 4H-SiC(000-1), with one H on each top C atom; the site: 1; the bond: to H; the atom's end groups: H; the atom's bonds to the solid: 3)", "what_changes": "the etchant", "here": "CH₃"}, {"series": "A radical takes an atom from the surface (the etchant: CH₃; the atom's end groups: H; the atom's bonds to the solid: 3; the kind of bond: an end group's)", "what_changes": "the surface and its site", "here": "4H-SiC(000-1), with one H on each top C atom; site 1; (*Si)₃CH; bond to H"}], "method": {"slab": "The slab was cut from the bulk crystal, with 4 bilayers and an H-capped back. The lowest bilayer and its H are held. For this record DFT relaxed all but the 36 held atoms of the slab's 120 (Si₄₈C₄₈H₂₄), in a periodic cell of 10.65 by 10.65 Å at 120° (0.98 nm²) that is 27.5 Å high. The cell's sides and the held atoms' places were set beforehand, with our DFT code, another plane-wave PAW code.", "dft": "Plane-wave PAW DFT in VASP 6.6.1, with a cutoff of 500 eV, the Γ point alone, Gaussian smearing of 0.01 eV and a dipole correction. Each gas is one molecule in a box, at the same cutoff. The PAW datasets are VASP's C_GW_new, H_GW and Si, whose projectors are applied in real space on slabs. Structures were converged on r²SCAN+rVV10's own forces, to 0.03 eV/Å unless a doubt says otherwise, by our optimiser, in which a learned potential only chooses the next point. Each energy is then a single point from a fresh start, with its total moment held at a whole number. Where a closed shell on a slab had orbitals that polarise easily, or a narrow gap, a start with opposed moments was tried too, and a triplet if that won, if the gap was narrow or, in r²SCAN+rVV10, if one atom had filled and empty levels close together. A molecule with a small gap was tried at other total moments. Other methods began from r²SCAN+rVV10's moments, and on a slab kept an open shell's total. The lowest state is given, and that search can miss a lower one. The values in HSE06-D3(BJ), rev-vdW-DF2 and RPBE are such single points on r²SCAN+rVV10's structures, and not those methods' own minima or saddles. RPBE has no dispersion term, so can put a state that dispersion binds, as it does a large adsorbed molecule, far too high. Short launches in RPBE start each run, seed its spins, and print the charges of r²SCAN+rVV10's orbitals, which they then hold still. Their energies and forces, of which VASP can warn, aren't used. HSE06's exact exchange is on VASP's coarser grid (PRECFOCK = Fast), which by an estimate puts about 1% of such cases off by 0.02 to 0.05 eV, or over 10% of a small value.", "search": "Paths were searched with the potential PET-MAD (PET-MAD-S 1.6, learned from r²SCAN without spin), with D3(BJ) added. From 1 choice of reacting atoms it relaxed 80 poses with the bonds half made, tried to climb from 4 of them to saddles, and drove the bonds from 10 other starts, and found 10 paths, repeats included. 2 of the lowest paths were then tried in DFT. The record gives one that runs downhill from the gas if there is one, and otherwise the lowest, preferring those without side reactions. Each saddle has a negative curvature in DFT, and was followed down on both sides. A lower path, or another reaction altogether, may exist. Any barrier between the gas and the path's start wasn't searched for in DFT. Beside those counts, a second search from 25 new starts, with another learned potential, offered DFT one further path. The lowest product was also sought by a second search, from new starts.", "clusters": "A value “on a cluster” is the slab's in HSE06-D3(BJ), plus the named method's less HSE06-D3(BJ)'s on C2H13Si3, which is cut from each structure around the reacting atoms, with H on its 9 cut bonds. A gas is its own cluster. Those runs are PySCF's, all-electron and scalar-relativistic (X2C), with density fitting and no counterpoise correction. The functionals are in x2c-TZVPPall with added diffuse functions, and the VV10 and rVV10 terms are evaluated on densities that were converged without them. CCSD(T) is on restricted Hartree–Fock orbitals in x2c-TZVPPall, with a frozen core, and without the empty natural orbitals that MP2 and HSE06 hardly fill. MP2 adds those orbitals and the step to x2c-QZVPPall with diffuse functions, without extrapolating. Whatever the cluster leaves out, such as most of a molecule's binding by dispersion, stays the hybrid's. As a test of the cut, the change from r²SCAN+rVV10 to HSE06-D3(BJ) in the barrier differs by 0.00 eV between cluster and slab, or 0% of that value. In six steps of deposition, ωB97M-V's values on a cluster lay a mean 0.07 eV (6%) from its values on the whole slab in our DFT code, mostly binding more, and 0.19 eV (25%) for one adsorption.", "zero_point_terms": "They are harmonic, from the vibrations of 9 atoms at and around the reacting bonds, with all the others held. DFT's are from central differences of 0.03 Å, which soften the turning of an X–H, so that a free H₂'s or HF's reads up to about 200i cm⁻¹. "}, "known_errors": ["For five abstractions of H from silanes and germane by H or Br atoms in the gas, whose measured activation energies are 0.03 to 0.22 eV, r²SCAN+rVV10 and HSE06-D3(BJ) gave no barrier, and CCSD(T) on r²SCAN+rVV10's paths was 67% too low, so all missed our mark. These checks, and any counts of repeated searches, are from calculations in our DFT code, another code. The quickest 26 of 28 steps that were searched afresh in both codes had the same sort of outcome, though in one a search found only a part of the path. Their r²SCAN+rVV10 barriers and other energies differed by a mean 0.018 eV (under 2%), and by at most 0.05 eV but for two reaction energies (0.13 and 0.28 eV), whose searches probably found different products. The other 2 weren't compared.", "In a random 44 steps with a whole barrier, a harder search from another seed moved that by a mean 0.04 eV (3%), and lowered no highest saddle by over 0.05 eV, but in two it found only a barrier 0.3 or 0.5 eV (5 or 48%) higher. Of eight with a partial or stray path, it lowered one by 1.05 eV (75% of those barriers' mean). Of 11 with no barrier, it gave a saddle in one. ", "Energies are electronic ones, extrapolated to no smearing, with no zero-point, thermal or entropy terms and no spin–orbit coupling. They hold for this slab and coverage, and the slab's size wasn't varied for this case."], "doubts": ["Semilocal DFT spreads an unpaired electron too widely, which usually lowers a radical's barriers, and can remove them."], "reacting_bonds": {"mechanism_searched": "The radical takes H from C, and leaves with it.", "site_and_mechanism": "directly", "bonds_to_form": ["C121–H109"], "bonds_to_break": ["C85–H109"]}, "outcome": "One saddle was found on the path.", "values": [{"quantity": "barrier", "definition": "The energy of the saddle less that of the path's start.", "eV": {"r²SCAN+rVV10": 0.29, "CCSD(T) on a cluster": 0.47, "HSE06-D3(BJ)": 0.31, "rev-vdW-DF2": 0.16, "RPBE": 0.33, "ωB97M-V on a cluster": 0.47}, "agreement": "The slab's 3 methods with dispersion span 0.15 eV, or 52% of r²SCAN+rVV10's value.", "zero_point_term_to_add_eV": {"r²SCAN+rVV10": -0.04}}, {"quantity": "saddle's energy from the gas", "definition": "The energy of the saddle less that of the reactants apart. It's negative where the saddle lies below the gas's level.", "eV": {"r²SCAN+rVV10": 0.18, "CCSD(T) on a cluster": 0.35, "HSE06-D3(BJ)": 0.16, "rev-vdW-DF2": 0.03, "RPBE": 0.38, "ωB97M-V on a cluster": 0.34}, "agreement": "The slab's 3 methods with dispersion agree on the sign, and span 0.15 eV, or 83% of r²SCAN+rVV10's value. RPBE, without dispersion, has the same sign as r²SCAN+rVV10.", "zero_point_term_to_add_eV": {"r²SCAN+rVV10": -0.03}}, {"quantity": "reverse barrier", "definition": "The energy of the saddle less that of the path's end.", "eV": {"r²SCAN+rVV10": 0.6, "CCSD(T) on a cluster": 0.72, "HSE06-D3(BJ)": 0.62, "rev-vdW-DF2": 0.55, "RPBE": 0.78, "ωB97M-V on a cluster": 0.75}, "agreement": "The slab's 3 methods with dispersion span 0.07 eV, or 12% of r²SCAN+rVV10's value.", "zero_point_term_to_add_eV": {"r²SCAN+rVV10": -0.16}}, {"quantity": "largest rise", "definition": "Each method's own largest rise from one state to a later one, between the reactants and the products, among the states that it calculated. In r²SCAN+rVV10 it's from the path's start to the saddle.", "eV": {"r²SCAN+rVV10": 0.29, "CCSD(T) on a cluster": 0.47, "HSE06-D3(BJ)": 0.31, "rev-vdW-DF2": 0.16, "RPBE": 0.38, "ωB97M-V on a cluster": 0.47}, "agreement": "The slab's 3 methods with dispersion span 0.15 eV, or 52% of r²SCAN+rVV10's value.", "zero_point_term_to_add_eV": {"r²SCAN+rVV10": -0.04}}, {"quantity": "adsorption energy", "definition": "The energy of the path's start less that of the reactants apart. It's negative where the gas binds, before it reacts. Only places near the reacting sites were searched.", "eV": {"r²SCAN+rVV10": -0.11, "CCSD(T) on a cluster": -0.12, "HSE06-D3(BJ)": -0.15, "rev-vdW-DF2": -0.13, "RPBE": 0.04, "ωB97M-V on a cluster": -0.13}, "agreement": "The slab's 3 methods with dispersion agree on the sign, and span 0.04 eV, or 36% of r²SCAN+rVV10's value. RPBE, without dispersion, has the opposite sign to r²SCAN+rVV10.", "zero_point_term_to_add_eV": {"r²SCAN+rVV10": 0.01}}, {"quantity": "reaction energy", "definition": "The energy of the products apart less that of the reactants apart. It's negative where the step releases energy. The surface after was relaxed from this path's end, and may not be in its lowest form.", "eV": {"r²SCAN+rVV10": -0.29, "CCSD(T) on a cluster": -0.23, "HSE06-D3(BJ)": -0.3, "rev-vdW-DF2": -0.37, "RPBE": -0.41, "ωB97M-V on a cluster": -0.26}, "agreement": "The slab's 3 methods with dispersion agree on the sign, and span 0.08 eV, or 28% of r²SCAN+rVV10's value. RPBE, without dispersion, has the same sign as r²SCAN+rVV10.", "zero_point_term_to_add_eV": {"r²SCAN+rVV10": 0.11}}, {"quantity": "reaction energy before anything leaves", "definition": "The energy of the path's end less that of the reactants apart.", "eV": {"r²SCAN+rVV10": -0.42, "CCSD(T) on a cluster": -0.38, "HSE06-D3(BJ)": -0.46, "rev-vdW-DF2": -0.52, "RPBE": -0.4, "ωB97M-V on a cluster": -0.41}, "agreement": "The slab's 3 methods with dispersion agree on the sign, and span 0.10 eV, or 24% of r²SCAN+rVV10's value. RPBE, without dispersion, has the same sign as r²SCAN+rVV10.", "zero_point_term_to_add_eV": {"r²SCAN+rVV10": 0.12}}, {"quantity": "desorption energy of what leaves", "definition": "The energy of the products apart less that of the path's end. It includes the surface's relaxation afterwards, and no barrier to it was searched for.", "eV": {"r²SCAN+rVV10": 0.13, "CCSD(T) on a cluster": 0.15, "HSE06-D3(BJ)": 0.17, "rev-vdW-DF2": 0.15, "RPBE": -0.01, "ωB97M-V on a cluster": 0.15}, "agreement": "The slab's 3 methods with dispersion agree on the sign, and span 0.04 eV, or 31% of r²SCAN+rVV10's value.", "zero_point_term_to_add_eV": {"r²SCAN+rVV10": -0.01}}], "rate_constants": {"about": "log₁₀ of rates in s⁻¹ over one saddle at one site, by harmonic transition-state theory. Each takes its method's energies, and r²SCAN+rVV10's quantum vibrations of the atoms that the zero-point terms cover, with those under 50 cm⁻¹ raised to that. The spread is that of the methods with dispersion. It isn't the whole error, since tunnelling, other paths, anharmonic motion and the other atoms' entropy are left out. None is given where a barrier is too low for the theory, or from a molecule that the method binds by under 3kT. They haven't been checked against measurements, and aren't rates of growth or etching.", "tables": [{"of": "From the gas over the saddle. It's for a free site and an ideal gas at 1 Torr, and holds while adsorbed molecules mostly desorb again. None is given where they would mostly fill the site.", "rates": [{"celsius": 25, "log10_per_second": {"r²SCAN+rVV10": 1.1, "CCSD(T) on a cluster": -1.7, "HSE06-D3(BJ)": 1.5, "rev-vdW-DF2": 3.6, "RPBE": -2.2, "ωB97M-V on a cluster": -1.5}, "spread_in_decades": 5.3}, {"celsius": 250, "log10_per_second": {"r²SCAN+rVV10": 2.3, "CCSD(T) on a cluster": 0.7, "HSE06-D3(BJ)": 2.5, "rev-vdW-DF2": 3.7, "RPBE": 0.5, "ωB97M-V on a cluster": 0.8}, "spread_in_decades": 3.0}, {"celsius": 600, "log10_per_second": {"r²SCAN+rVV10": 3.1, "CCSD(T) on a cluster": 2.2, "HSE06-D3(BJ)": 3.3, "rev-vdW-DF2": 4.0, "RPBE": 2.0, "ωB97M-V on a cluster": 2.2}, "spread_in_decades": 1.8}]}, {"of": "From the path's start over the saddle. The molecule can desorb instead, so this doesn't rank gases by how readily they react.", "rates": [{"celsius": 25, "log10_per_second": {"r²SCAN+rVV10": 6.9, "CCSD(T) on a cluster": 3.9, "HSE06-D3(BJ)": 6.6, "rev-vdW-DF2": 9.1, "RPBE": null, "ωB97M-V on a cluster": 3.9}, "spread_in_decades": 5.2}, {"celsius": 250, "log10_per_second": {"r²SCAN+rVV10": null, "CCSD(T) on a cluster": null, "HSE06-D3(BJ)": 8.3, "rev-vdW-DF2": null, "RPBE": null, "ωB97M-V on a cluster": null}}]}, {"of": "Backwards from the path's end over the saddle. The molecule can desorb instead, so this doesn't rank gases by how readily they react.", "rates": [{"celsius": 25, "log10_per_second": {"r²SCAN+rVV10": 3.6, "CCSD(T) on a cluster": 1.5, "HSE06-D3(BJ)": 3.2, "rev-vdW-DF2": 4.4, "RPBE": null, "ωB97M-V on a cluster": 1.1}, "spread_in_decades": 3.3}, {"celsius": 250, "log10_per_second": {"r²SCAN+rVV10": null, "CCSD(T) on a cluster": 5.5, "HSE06-D3(BJ)": 6.5, "rev-vdW-DF2": 7.2, "RPBE": null, "ωB97M-V on a cluster": 5.3}}]}]}, "notes": ["Where two minima follow each other on the path, the saddle between them wasn't located. They can differ in conformation or in bonding.", "A separate search over sites and conformers found no product of this equation alone that lies more than 0.05 eV below this path's.", "In the potential, 10 of the 10 paths that were found reached the product with no saddle."], "states": {"about": "All of these are r²SCAN+rVV10's, unless a key names another method. An atom's number is its place in the cell, and a bonded neighbour is any atom within about 1.3 times the sum of the covalent radii, which at a saddle can be a mere contact. Energies count from the surface before the step, with any arriving gas far away. An imaginary wavenumber is from DFT's curvature along a direction that the optimiser's model gave, so its size is roughly a lower limit. Stiff vibrations are the harmonic ones above 1300 cm⁻¹, of the atoms around the reacting bonds alone. An atom's moment is that within its Voronoi cell. A slab's gap and edges are those of the whole thin slab at its k-points, surface states and underside included, so they aren't the material's own. Where a molecule has no bound empty level, its LUMO is a state of its box. The dipole is the whole cell's, and is positive where its positive end is on top. Bader's charges are from VASP's smooth valence density, in basins that critic2 found, and in tests lay up to 0.23 e from those of our DFT code (about 6% of Si's, and 10% of H's). ", "in_order": [{"state": "the surface before the step", "is": "a minimum", "lengths_Å": {"C85–H109": 1.1}, "stiff_vibrations_per_cm": [2985], "bonded_neighbours_Å": {"C85": "H109 1.10, Si82 1.87, Si73 1.87, Si83 1.87", "H109": "C85 1.10"}, "bader_charges_e": {"C85": -2.11, "H109": 0.02}, "gap_eV": {"r²SCAN+rVV10": 2.93, "HSE06-D3(BJ)": 3.52}, "band_edges_from_the_vacuum_eV": {"r²SCAN+rVV10": {"highest_filled": -4.09, "lowest_empty": -1.16}, "HSE06-D3(BJ)": {"highest_filled": -4.45, "lowest_empty": -0.93}}, "dipole_e_Å": 1.14}, {"state": "the arriving gas", "is": "a molecule of CH₃", "stiff_vibrations_per_cm": [1392, 1396, 3106, 3292, 3296], "bonded_neighbours_Å": {"C121": "H124 1.08, H123 1.08, H122 1.08"}, "bader_charges_e": {"C121": -0.15}, "moments_muB": {"molecule": 1.0, "C121": 0.73}, "homo_lumo_gap_eV": {"r²SCAN+rVV10": 3.83, "HSE06-D3(BJ)": 4.4}}, {"state": "the path's start", "is": "a minimum", "energy_eV": -0.11, "lengths_Å": {"C121–H109": 2.68, "C85–H109": 1.1}, "stiff_vibrations_per_cm": [1387, 1388, 2972, 3095, 3280, 3282], "bonded_neighbours_Å": {"C85": "H109 1.10, Si83 1.87, Si73 1.87, Si82 1.87", "H109": "C85 1.10", "C121": "H123 1.08, H122 1.08, H124 1.08"}, "bader_charges_e": {"C85": -2.13, "H109": 0.04, "C121": -0.14, "sum over the atoms from the gas": 0.0}, "moments_muB": {"cell": 1.0, "C121": 0.71}, "gap_eV": {"r²SCAN+rVV10": 1.89, "HSE06-D3(BJ)": 2.4}, "dipole_e_Å": 1.13}, {"state": "intermediate 1", "is": "a minimum", "energy_eV": -0.11, "lengths_Å": {"C121–H109": 2.48, "C85–H109": 1.1}}, {"state": "the saddle", "is": "a saddle", "energy_eV": 0.18, "lengths_Å": {"C121–H109": 1.43, "C85–H109": 1.28}, "angles_deg": {"C85–H109–C121": 180}, "imaginary_wavenumber_per_cm": 1309, "stiff_vibrations_per_cm": [1405, 1408, 3058, 3204, 3206], "bonded_neighbours_Å": {"C85": "H109 1.28, Si83 1.86, Si73 1.86, Si82 1.86", "H109": "C85 1.28", "C121": "H124 1.09, H122 1.09, H123 1.09"}, "bader_charges_e": {"C85": -2.2, "H109": 0.15, "C121": -0.05}, "moments_muB": {"cell": 1.0, "C121": 0.39, "C85": 0.3}, "gap_eV": {"r²SCAN+rVV10": 1.61, "HSE06-D3(BJ)": 2.24}, "dipole_e_Å": 1.09}, {"state": "the path's end", "is": "a minimum", "energy_eV": -0.42, "lengths_Å": {"C121–H109": 1.09, "C85–H109": 2.63}, "bonded_neighbours_Å": {"C85": "Si82 1.84, Si73 1.84, Si83 1.84", "H109": "C121 1.09", "C121": "H122 1.09, H124 1.09, H123 1.09, H109 1.09"}, "bader_charges_e": {"C85": -2.21, "H109": 0.04, "C121": 0.02}, "moments_muB": {"cell": 1.0, "C85": 0.7}, "gap_eV": {"r²SCAN+rVV10": 1.18, "HSE06-D3(BJ)": 1.84}, "dipole_e_Å": 1.06}, {"state": "the surface after the step", "is": "a minimum", "bonded_neighbours_Å": {"C85": "Si82 1.84, Si73 1.84, Si83 1.84"}, "bader_charges_e": {"C85": -2.21}, "moments_muB": {"cell": 1.0, "C85": 0.74}, "gap_eV": {"r²SCAN+rVV10": 1.19, "HSE06-D3(BJ)": 1.85}, "band_edges_from_the_vacuum_eV": {"r²SCAN+rVV10": {"highest_filled": -4.19, "lowest_empty": -3.0}, "HSE06-D3(BJ)": {"highest_filled": -4.57, "lowest_empty": -2.73}}, "dipole_e_Å": 1.08}, {"state": "the leaving gas", "is": "a molecule of CH₄", "lengths_Å": {"C121–H109": 1.09}, "bonded_neighbours_Å": {"H109": "C121 1.09", "C121": "H123 1.09, H109 1.09, H124 1.09, H122 1.09"}, "bader_charges_e": {"H109": -0.04, "C121": 0.05}, "homo_lumo_gap_eV": {"r²SCAN+rVV10": 9.67, "HSE06-D3(BJ)": 10.15}}]}, "structures": {"about": "Positions in Å of the reacting groups and the atoms that hold them, with the vacuum along +z. The minima and saddles are r²SCAN+rVV10's. The slab is periodic in its plane, so two bonded atoms may be printed a cell apart.", "the path's start": "Si73 -0.89 4.61 15.04; Si82 -3.55 3.08 15.05; Si83 -3.55 6.15 15.04; C85 -2.66 4.61 15.64; H109 -2.66 4.61 16.74; C121 -2.72 3.49 19.18; H122 -3.58 2.98 18.77; H123 -2.85 4.31 19.87; H124 -1.72 3.18 18.89", "the saddle": "Si73 -0.88 4.61 15.04; Si82 -3.55 3.07 15.04; Si83 -3.55 6.15 15.04; C85 -2.66 4.61 15.59; H109 -2.66 4.61 16.87; C121 -2.66 4.60 18.30; H122 -3.50 3.96 18.55; H123 -2.78 5.65 18.56; H124 -1.69 4.18 18.54", "the path's end": "Si73 -0.87 4.61 15.05; Si82 -3.56 3.06 15.05; Si83 -3.56 6.16 15.05; C85 -2.66 4.61 15.49; H109 -2.51 5.02 18.08; C121 -2.48 5.07 19.17; H122 -3.28 4.45 19.58; H123 -2.62 6.10 19.50; H124 -1.52 4.69 19.53"}, "notes_on_the_results": {"doubts": ["It ends on a hexagonally stacked bilayer, which is one of this polytype's two sorts of terrace."]}, "run_times": ["search for the step's paths with the learned potential PET-MAD and D3(BJ) (124 atoms): 425 s on 16 vCPUs (Intel Xeon).", "starts for a second search with the learned potential PET-MAD and D3(BJ) (124 atoms): 158 s on 8 vCPUs (AMD EPYC).", "searches for saddles and their ends with a learned potential, and not DFT (124 atoms): 11 s on one shared H100.", "single points on a second search's paths with the learned potential PET-MAD and D3(BJ) (124 atoms): 49 s on 4 vCPUs (AMD EPYC).", "search for the lowest product with the learned potential PET-MAD and D3(BJ) (124 atoms): 106 s on 16 vCPUs (Intel Xeon).", "first guesses at the step's saddles with the learned potential PET-MAD and D3(BJ) (124 atoms): 159 s on 16 vCPUs (Intel Xeon).", "relaxations with a learned potential, and not DFT (119 atoms): 6 s on one shared H100.", "checks of the proposed structures with the learned potential PET-MAD and D3(BJ) (124 atoms): 31 s on 8 vCPUs (Intel Xeon).", "single points of a molecule or a capped cluster in HSE06-D3(BJ), ωB97M-V, r²SCAN+rVV10, in a triple-zeta basis, in PySCF, 7 runs (4 to 18 atoms): 13 to 243 s each on 8 vCPUs (AMD EPYC, Intel Xeon).", "CCSD(T) of a molecule or a capped cluster in a triple-zeta basis, with MP2 in a quadruple-zeta one, in PySCF, 3 runs (4 to 14 atoms): 11 to 60 s each on 8 vCPUs (Intel Xeon).", "CCSD(T) of a molecule or a capped cluster in a triple-zeta basis, with MP2 in a quadruple-zeta one, in PySCF, 4 runs (13 to 18 atoms): 111 to 449 s each on 16 vCPUs (AMD EPYC, Intel Xeon)."]}